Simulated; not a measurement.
{"film": "amorphous Y₂Si₂O₇", "guest": "Ta", "charge": "0", "method": "Plane-wave PAW DFT in our DFT code, at Γ, in fixed periodic cells with one added atom of the guest. Many starts were proposed by a learned potential, and r²SCAN found every structure here, with a cutoff of 330 eV, coarse grids and a held total spin. Energies are single points at those structures, with a free spin and the program's search for lower electronic states, in r²SCAN, r²SCAN+rVV10 and PBEsol at 570 eV, and in HSE06 and DD-PBE0 at 510 eV. (The cutoffs are smooth, and the program's warnings quote their upper ends, 10% higher.) Another method may prefer another site, spin or path than r²SCAN's. DD-PBE0 is PBE0 with 1/ε∞ of exact exchange, here 0.32. A full shell with a wide gap was tested for a magnetic state only in r²SCAN. There is no spin–orbit coupling, and no thermal or zero-point term. A cell's highest filled and lowest empty Kohn–Sham levels are given where they lie at the guest, shifted for its images, which can put them outside the gap.", "cells": "The film is modelled by 5 periodic cells, with no surface, which were chosen from 8 for a low energy and a wide gap. They were quenched from the melt, with springs to keep hot anions from pairing: 5 by the learned potential NEP89, under 1 GPa, at a median of about 9 K/ps. The learned potential PET-MAD-S 1.6 then annealed each briefly and kept whichever of 210 or more local disturbances lowered it, and r²SCAN+rVV10 relaxed it to zero stress. This record uses 2 of them.", "check_against_measurements": "This film and charge haven't been checked. In the method's main check, which it missed, singly charged ions' barriers in SiO₂ and As₂Se₃ were about a quarter too low. Six looser comparisons were from 56% too low to 31% too high, and four disputed or doubtful measurements were missed by factors of 2 to 9.", "known_errors": "Cells' barriers scatter by a median 21% of their mean. A missed chain leaves a barrier too high, and a missed site too low. Searched twice as hard from another seed, 11 barriers under 2.8 eV moved by a mean of 7% (37% at worst). Higher ones are usually too high: 11 moved by a mean of 12% (39% at worst), mostly downwards. The RPA, at r²SCAN's structures, differed from 113 full shells' barriers by a mean of 4%, and VASP's r²SCAN from 14 barriers by 1%. In cells four times as large, 9 barriers at charge +1 moved by a mean of 1.4%, and 3 other saddles weren't found again. Real films have rarer and deeper traps, and other defects, than a few small cells do.", "film_alone": {"atoms_in_a_cell": {"O": 70, "Si": 20, "Y": 20}, "density_g_per_cm3": 4.04, "r²SCAN_permittivity_at_Γ_as_a_median_of_three_cells": {"static": 10.99, "optical": 3.09}, "gap_at_Γ_eV": {"r²SCAN": 4.9, "r²SCAN+rVV10": 4.79, "PBEsol": 4.26, "HSE06": 6.02, "DD-PBE0": 7.46}}, "definitions": "A cell's barrier is the highest top on the lowest chain of hops found that takes the guest from its lowest site to a site at least 10 Å away, and counts from the lowest site. The search, in r²SCAN, pulled the guest from the low sites in many directions, ran elastic bands between some of them, converged the saddles that mattered, and relaxed to both sides of each. The other methods were run only at the first site and r²SCAN's one or two highest tops, so they can miss their own highest. It's that atom's own barrier, with no field and no other defect. The charge is the whole cell's, and the barrier has no correction for its images. The film's strain energy is that of its atoms as they stand, with the guest taken away, over the untouched film. Its lasting change compares the last site with the first, each emptied and relaxed. Two of the film's atoms count as bonded up to 0.33 Å over their covalent radii's sum, unless both are Si, Ge, B or P and they share two or more N, O or C neighbours. A bond is listed as broken or made only if their distance also changes by over 0.5 Å, and a metal's contacts with metals, Si or Ge aren't listed.", "this_charge's_mean_energy_over_the_stablest_at_mid-gap_eV": {"r²SCAN": 4.01, "HSE06": 5.12}, "mean_barrier_eV": {"r²SCAN": 4.98, "r²SCAN+rVV10": 4.98, "PBEsol": 5.09, "HSE06": 5.2, "DD-PBE0": 5.34}, "methods_spread_percent_of_r²SCAN's": 7, "methods_agree_on_the_cells'_order": true, "rates": {"about": "log₁₀ of the rate a second of such a move, from each method's mean barrier, with an assumed prefactor of 10¹³ a second, no field, and the film and the charge unchanged. An error of 0.2 eV is 1.5 powers of ten at 400 °C.", "100 °C": {"r²SCAN": -54.3, "r²SCAN+rVV10": -54.3, "PBEsol": -55.7, "HSE06": -57.2, "DD-PBE0": -59.1, "r²SCAN's_slowest_and_fastest_cells": [-61.0, -47.6]}, "400 °C": {"r²SCAN": -24.3, "r²SCAN+rVV10": -24.3, "PBEsol": -25.1, "HSE06": -25.9, "DD-PBE0": -27.0, "r²SCAN's_slowest_and_fastest_cells": [-28.0, -20.6]}}, "by_cell": {"cell 1": {"search": "439 pulls (132 of them drawing together atoms of the film that had lost a bond) and 18 bands met 315 sites and 20 converged saddles, in 24,844 force calls, of which the last 7,996 gained little or nothing.", "barrier_eV": {"r²SCAN": 5.48, "r²SCAN+rVV10": 5.46, "PBEsol": 5.3, "HSE06": 5.54, "DD-PBE0": 5.59}, "r²SCAN": {"lowest_site": {"film's_bonds_changed": {"broken": {"Y–O": 13, "Si–O": 2}, "made": {"Y–O": 12}}, "neighbours_Å": "O 1.85, O 2.09, O 2.11, Si 2.59, Si 2.62", "guest's_Bader_charge_e": 1.81, "cell's_moment_μB": 1.0, "guest's_Hirshfeld_moment_μB": 0.56, "highest_filled_level": {"over_the_film's_valence_edge_eV": 2.71, "share_on_the_guest": 0.48}, "lowest_empty_level": {"over_the_film's_valence_edge_eV": 4.19, "share_on_the_guest": 0.43}, "film's_strain_energy_eV": 10.67, "atoms_within_3.6_Å_of_the_guest_xyz": "O 1.77 -0.54 0.02; O 0.00 0.57 -2.01; O -2.00 0.65 -0.17; Si 0.82 2.04 1.38; Si -0.55 -2.10 1.48; O 0.05 -1.47 2.90; Si 0.95 1.79 -2.59; Si -3.04 0.73 1.09; O 0.74 -2.28 -2.31; Y 2.40 -0.92 -2.19; O -2.73 -0.45 2.10; O -0.32 3.21 1.36; O 0.55 -3.32 0.97; O 2.23 2.65 0.82; O 0.69 3.07 -1.69"}, "highest_top": {"distance_from_the_lowest_site_Å": 6.8, "film's_bonds_changed_since_then": {"broken": {"Y–O": 15}, "made": {"Y–O": 13, "Si–O": 1}}, "neighbours_Å": "O 1.96, O 2.06, O 2.16, O 2.29, O 2.48, O 2.88", "guest's_Bader_charge_e": 1.63, "cell's_moment_μB": 1.0, "guest's_Hirshfeld_moment_μB": 0.65, "highest_filled_level": {"over_the_film's_valence_edge_eV": 2.95, "share_on_the_guest": 0.57}, "lowest_empty_level": {"over_the_film's_valence_edge_eV": 4.52, "share_on_the_guest": 0.53}, "film's_strain_energy_eV": 11.46, "atoms_within_3.6_Å_of_the_guest_xyz": "O 0.44 1.49 -1.19; O 0.89 1.20 1.41; O -0.86 -1.98 -0.13; O -1.64 0.21 -1.59; O 1.43 -1.39 1.46; O -2.38 -0.71 1.46; Y -2.62 1.23 0.09; Y 0.28 -0.16 -2.90; Si -0.24 2.15 2.15; Si -1.80 -2.18 1.23; O 2.36 0.16 -2.18; O -1.09 2.93 1.03; O 0.48 -2.39 -2.33; Si -0.79 -2.91 -1.52; Si 0.92 2.93 -1.71; Y 2.96 0.55 1.83; Si 0.72 -1.99 2.83; O -0.76 -2.58 2.38"}, "hops": [{"top_eV": 2.03, "neighbours_at_the_top_Å": "O 1.85, O 2.11, O 2.17, O 2.23, O 2.58, Si 2.71, Y 3.67", "next_site_eV": 1.02, "neighbours_there_Å": "O 1.85, O 2.04, O 2.18, O 2.29, O 2.30, Si 2.62, O 2.74", "guest_moves_Å": 1.7, "film's_largest_move_Å": 1.2}, {"top_eV": 4.67, "neighbours_at_the_top_Å": "O 1.90, O 2.10, O 2.18, O 2.19, O 2.34", "next_site_eV": 2.78, "neighbours_there_Å": "O 2.04, O 2.08, O 2.13, O 2.13, O 2.13", "guest_moves_Å": 3.7, "film's_largest_move_Å": 1.3, "lesser_sites_passed": 4}, {"top_eV": 4.28, "top_is": "the highest point of a pull or a band, as no saddle converged", "neighbours_at_the_top_Å": "O 2.07, O 2.11, O 2.12, O 2.30, O 2.37", "next_site_eV": 3.79, "neighbours_there_Å": "O 2.00, O 2.05, O 2.26, O 2.33, O 2.35, O 2.49, Y 2.96", "guest_moves_Å": 1.8, "film's_largest_move_Å": 1.2}, {"top_eV": 5.48, "neighbours_at_the_top_Å": "O 1.96, O 2.06, O 2.16, O 2.29, O 2.48, O 2.88", "next_site_eV": 2.9, "neighbours_there_Å": "O 1.94, O 2.04, O 2.19, O 2.23, O 2.32", "guest_moves_Å": 2.8, "film's_largest_move_Å": 2.3, "lesser_sites_passed": 1}, {"top_eV": 4.28, "top_is": "the highest point of a pull or a band, as no saddle converged", "neighbours_at_the_top_Å": "O 1.98, O 2.02, O 2.10, O 2.37, O 2.93, Si 3.29", "next_site_eV": 2.67, "neighbours_there_Å": "O 2.00, O 2.23, O 2.25, O 2.28, Si 2.53, O 2.55", "guest_moves_Å": 1.1, "film's_largest_move_Å": 1.7}, {"top_eV": 3.53, "neighbours_at_the_top_Å": "O 1.98, O 2.06, O 2.10, Si 2.70, O 2.89", "next_site_eV": 2.41, "neighbours_there_Å": "O 2.00, O 2.22, O 2.22, O 2.30, O 2.48, Si 2.55", "guest_moves_Å": 1.9, "film's_largest_move_Å": 2.3, "lesser_sites_passed": 5}], "film's_bonds_changed_at_the_end": {"broken": {"Y–O": 37}, "made": {"Y–O": 34, "Si–O": 1}}, "lasting_change_in_the_film_eV": 0.01}}, "cell 2": {"search": "4 paths that a learned potential proposed, 427 pulls (176 of them drawing together atoms of the film that had lost a bond) and 9 bands met 328 sites and 28 converged saddles, in 23,642 force calls, of which the last 7,611 gained little or nothing.", "barrier_eV": {"r²SCAN": 4.49, "r²SCAN+rVV10": 4.51, "PBEsol": 4.87, "HSE06": 4.87, "DD-PBE0": 5.09}, "r²SCAN": {"lowest_site": {"film's_bonds_changed": {"broken": {"Y–O": 9, "Si–O": 3}, "made": {"Y–O": 9, "Si–O": 1}}, "neighbours_Å": "O 1.99, O 2.00, O 2.13, O 2.16, O 2.25, O 2.35, Si 2.56", "guest's_Bader_charge_e": 2.25, "cell's_moment_μB": 1.0, "guest's_Hirshfeld_moment_μB": 0.56, "highest_filled_level": {"over_the_film's_valence_edge_eV": 2.92, "share_on_the_guest": 0.47}, "lowest_empty_level": {"over_the_film's_valence_edge_eV": 4.37, "share_on_the_guest": 0.41}, "film's_strain_energy_eV": 12.74, "atoms_within_3.6_Å_of_the_guest_xyz": "O -0.88 -0.85 1.56; O -0.18 -0.09 -1.99; O 1.78 0.89 -0.75; O -2.03 0.73 -0.17; O 1.15 0.55 1.86; O -0.12 2.34 0.03; Si 0.72 -2.25 -0.97; Si 1.48 2.44 -0.44; Si -1.72 2.31 -0.35; Y -2.80 -1.43 0.37; O 2.21 -1.86 1.49; O 2.15 -1.84 -1.70; Si 2.26 -0.57 2.50; Y 1.89 0.25 -2.90; Y 0.15 -2.79 2.14"}, "highest_top": {"distance_from_the_lowest_site_Å": 4.4, "film's_bonds_changed_since_then": {"broken": {"Y–O": 6}, "made": {"Y–O": 4, "Si–O": 1}}, "neighbours_Å": "O 1.95, O 2.11, O 2.16, O 2.80", "guest's_Bader_charge_e": 1.45, "cell's_moment_μB": 3.0, "guest's_Hirshfeld_moment_μB": 2.1, "highest_filled_level": {"over_the_film's_valence_edge_eV": 2.98, "share_on_the_guest": 0.65}, "film's_strain_energy_eV": 8.57, "atoms_within_3.6_Å_of_the_guest_xyz": "O -1.20 -1.03 1.14; O 0.24 -1.92 -0.83; O 0.57 1.94 -0.77; Si -1.47 0.26 2.29; O 2.01 0.21 -1.93; O -2.38 1.25 1.40; Si 1.15 1.59 -2.34; O 2.52 -2.01 0.37; Si 0.85 3.14 0.41; O -2.16 -0.74 -2.36; Si 1.48 -2.93 -0.37; Y -0.23 -1.34 -3.03; O 0.03 0.96 -3.29; O -0.15 3.03 1.65; Y -1.50 -3.15 0.29"}, "hops": [{"top_eV": 4.49, "neighbours_at_the_top_Å": "O 1.95, O 2.11, O 2.16, O 2.80", "next_site_eV": 1.47, "neighbours_there_Å": "O 1.97, O 2.05, O 2.08, O 2.18, Si 2.61, O 2.78", "guest_moves_Å": 5.1, "film's_largest_move_Å": 2.6, "lesser_sites_passed": 7}, {"top_eV": 3.76, "neighbours_at_the_top_Å": "O 2.05, O 2.06, O 2.15, O 2.35, Si 2.58, O 2.67", "next_site_eV": 1.09, "neighbours_there_Å": "O 2.03, O 2.06, O 2.23, O 2.23, Si 2.58, Si 2.64, O 2.68", "guest_moves_Å": 0.1, "film's_largest_move_Å": 2.3}, {"top_eV": 4.41, "top_is": "the highest point of a pull or a band, as no saddle converged", "neighbours_at_the_top_Å": "O 1.97, O 2.04, O 2.21, Si 2.40, O 2.41, Si 2.52, O 2.61", "next_site_eV": 2.57, "neighbours_there_Å": "O 1.86, O 2.15, O 2.22, O 2.36, Si 2.50, Si 2.55, O 2.72", "guest_moves_Å": 2.4, "film's_largest_move_Å": 1.6, "lesser_sites_passed": 1}, {"top_eV": 4.36, "top_is": "the highest point of a pull or a band, as no saddle converged", "neighbours_at_the_top_Å": "O 1.82, O 2.07, O 2.24, Si 2.53, O 2.60, O 2.90, Si 3.12", "next_site_eV": 2.27, "neighbours_there_Å": "O 1.87, O 2.06, O 2.09, O 2.16, O 2.25, Si 2.55", "guest_moves_Å": 2.8, "film's_largest_move_Å": 1.8, "lesser_sites_passed": 1}, {"top_eV": 4.33, "top_is": "the highest point of a pull or a band, as no saddle converged", "neighbours_at_the_top_Å": "O 1.95, O 1.95, O 2.00, O 2.55, O 2.61, Si 3.06", "next_site_eV": 1.26, "neighbours_there_Å": "O 1.80, O 2.10, O 2.15, O 2.16, O 2.25, Si 2.63", "guest_moves_Å": 2.7, "film's_largest_move_Å": 1.3, "lesser_sites_passed": 1}, {"top_eV": 3.53, "neighbours_at_the_top_Å": "O 1.80, O 1.93, O 1.94, Si 2.47, O 2.73, O 2.79", "next_site_eV": 1.0, "neighbours_there_Å": "O 1.94, O 1.96, O 2.09, O 2.11, O 2.34, Si 2.64", "guest_moves_Å": 2.8, "film's_largest_move_Å": 1.4, "lesser_sites_passed": 1}], "film's_bonds_changed_at_the_end": {"broken": {"Y–O": 30, "Si–O": 4}, "made": {"Y–O": 26, "Si–O": 3, "Si–Si": 1}}, "lasting_change_in_the_film_eV": 1.35}}}, "doubts": ["Some of these results are doubtful; see the notes after them."], "notes_on_the_results": {"doubts": ["At the highest top in cell 2, the state in r²SCAN, r²SCAN+rVV10, PBEsol, HSE06 and DD-PBE0 has a moment of about 3 μB, but the structure was found with 1.", "In cell 2 the guest leaves the film damaged, so a lower way probably exists, which may be a collective one."]}, "run_times": ["further relaxations at one charge, in r²SCAN at the searches' cutoff, in our DFT code, 2 runs (111 atoms): 136 to 169 s each on one H100.", "a stretch of the search for hops, in r²SCAN at the searches' cutoff, in our DFT code, 6 runs (111 atoms): 261 to 4,230 s each on one H100.", "searches for saddles and their ends with a learned potential, and not DFT, 4 runs (111 atoms): 724 to 916 s each on one shared H100.", "single points in r²SCAN, with the search for lower states, in our DFT code, 8 runs (110 to 111 atoms): 248 to 1,351 s each on 8 vCPUs (AMD EPYC 9755).", "single points in r²SCAN, then r²SCAN+rVV10, then PBEsol, with the search for lower states, in our DFT code, 5 runs (111 atoms): 208 to 693 s each on 8 vCPUs (AMD EPYC 9755).", "single points in HSE06, then DD-PBE0, with the search for lower states, in our DFT code, 5 runs (111 atoms): 26 to 63 s each on one H100.", "relaxations of the film with the guest taken out, in r²SCAN at the searches' cutoff, in our DFT code, 2 runs (110 atoms): 544 to 1,104 s each on 4 vCPUs (AMD EPYC 9755).", "saddles from proposed paths, in r²SCAN at the searches' cutoff, in our DFT code (111 atoms): 349 s on one H100."]}